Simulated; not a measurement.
{"formula": "KH2AsO4", "space_group": "I-42d", "property": "relaxed structure and formation energy", "method": {"name": "r²SCAN", "program": "dft", "known_error": "On oxides and halides in our tests, it missed measured formation enthalpies by 0.07 eV per atom and volumes by 1% on average. Its competing phases and elements may have used any of our builds. Put on one zero, their energies agreed within 0.13 meV per atom in nine of ten, but about one magnetic run in fifty ended in another state."}, "notes": ["A learned potential took the relaxation's first steps, and DFT finished it. No distortion of lower symmetry was looked for, except any that an order of spins or orbitals brings, so the crystal may be unstable against one.", "The hull is built from a list of measured and predicted phases of these elements, in the same method. Most of those were relaxed by a learned potential and then loosely by DFT, which in a few left the potential's cell as it was.", "The formation energy leaves out zero-point energy, which matters with so much hydrogen.", "The formation energy is relative to bcc K, H₂ molecules, black As (not its usual form) and O₂ molecules.", "The relaxed crystal is itself among the listed phases, one from the Materials Project.", "The gap in r²SCAN is typically 20 to 30% too narrow, by our tests."], "values": {"formation_energy_eV_per_atom": -1.46, "energy_above_hull_meV_per_atom": 11, "cohesive_energy_eV_per_atom": 3.93, "band_gap_eV": 5.12, "gap_is_direct": false, "least_direct_gap_eV": 5.16, "density_g_per_cm3": 2.92, "volume_Å3_per_atom": 12.78, "magnetic_order": "none", "dimensions_of_bonding": 3, "is_polar": false, "nearest_neighbours_Å": {"H–O": 1.2, "As–O": 1.69, "K–O": 2.8}, "neighbours": {"K": "8 O (4 at 2.80 and 4 at 2.93 Å)", "H": "2 O at 1.20 Å (178° apart)", "As": "4 O at 1.69 Å [AsO₄ tetrahedron]", "O": "1 H at 1.20 Å, 1 As at 1.69 Å and 2 K at 2.80 and 2.93 Å"}, "lowest_mixture_of_other_formulas": [{"formula": "K2HAsO4·6H2O", "space_group": "Cc", "share_of_atoms": 0.464, "formation_energy_eV_per_atom": -1.257, "structure_is_from": "the Materials Project"}, {"formula": "KAsO3", "space_group": "Pbcn", "share_of_atoms": 0.357, "formation_energy_eV_per_atom": -1.671, "structure_is_from": "the Materials Project"}, {"formula": "KHAs2O6", "space_group": "P2_1/c", "share_of_atoms": 0.179, "formation_energy_eV_per_atom": -1.463, "structure_is_from": "the Materials Project"}], "energy_above_that_mixture_meV_per_atom": -19}, "measured": ["Measured: density 2.87 g/cm³ (single crystal).", "Measured: density 2.867 g/cm³ (single crystal, 293 K).", "Measured: formation enthalpy -1180.7 kJ/mol (298 K).", "Measured: formation enthalpy -271.5 kcal/mol (298 K).", "Measured: formation enthalpy -271.2 kcal/mol (298 K)."], "structure": {"cell": {"a": 7.585, "c": 7.111}, "sites": [["K", "4a", 0, 0, 0], ["H", "8d", 0.3442, 0.25, 0.125], ["As", "4b", 0, 0, 0.5], ["O", "16e", 0.0915, 0.6585, 0.8865]], "relaxed_in": "r²SCAN", "before_relaxation": {"source": "a calculated one from the Materials Project", "space_group": "I-42d", "cell": {"a": 7.682, "c": 7.342}, "sites": [["K", "4a", 0, 0, 0], ["H", "8d", 0.3439, 0.25, 0.125], ["As", "4b", 0, 0, 0.5], ["O", "16e", 0.0921, 0.6591, 0.8852]]}}, "notes_on_the_results": {"notes": ["The crystal lies 11 meV per atom above another structure of this formula, one from the Materials Project in space group Fdd2. That structure has a formation energy of −1.471 eV per atom and 13.0 Å³ per atom, and is listed with 16 atoms in its primitive cell. On its own mesh of k-points, that structure's gap is 4.9 eV in r²SCAN.", "No moments survive from a start with parallel spins.", "The band gap is indirect, from a point near k = (0.35, 0.35, 0.03) to Γ. The least direct gap lies at Γ. Here k is in the reciprocal axes of the conventional cell."]}, "run_times": {"relaxation_and_ground_state": ["The learned potential PET-MAD, first guess at the structure, which DFT may not use (16 atoms): 15 s on 4 vCPUs (AMD EPYC).", "r²SCAN single point, 2 runs (16 atoms): 14 s (192 k-points) and 15 s (45 k-points, spin-polarised) on 4 vCPUs (Intel Xeon).", "r²SCAN relaxation (16 atoms, 45 k-points, 5 steps): 17 s on 4 vCPUs (Intel Xeon).", "r²SCAN single point with band energies, 2 runs (16 atoms, 45 k-points): 13 s (bands at 36 k-points) and 15 s (bands at 14 k-points) on 4 vCPUs (Intel Xeon).", "Together these used 5.9 vCPU-minutes."]}}